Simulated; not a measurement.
{"formula": "Ca2MgAg3Zn4", "space_group": "P-4m2", "property": "relaxed structure and formation energy", "method": {"name": "r²SCAN", "program": "dft", "known_error": "On alloys and other crystals with few anions or none in our tests, it missed measured formation enthalpies by 0.05 eV per atom and volumes by 1.5% on average. Its competing phases and elements may have used any of our builds. Put on one zero, their energies agreed within 0.13 meV per atom in nine of ten, but about one magnetic run in fifty ended in another state."}, "notes": ["A learned potential took the relaxation's first steps, and DFT finished it. No distortion of lower symmetry was looked for, except any that an order of spins or orbitals brings, so the crystal may be unstable against one.", "The hull is built from a list of measured and predicted phases of these elements, in the same method. Most of those were relaxed by a learned potential and then loosely by DFT, which in a few left the potential's cell as it was.", "In our tests the cohesive energies of 22 transition metals missed by 0.4 eV per atom on average, and a compound carries its elements' errors in proportion.", "The states at the Fermi level are averaged over about 0.1 eV.", "A label such as Ag1 counts that element's sites, in the structure's order.", "Our list of phases has no other structure of this formula, so none was compared."], "structure": {"cell": {"a": 4.132, "c": 11.965}, "sites": [["Ca", "2g", 0, 0.5, 0.2556], ["Mg", "1a", 0, 0, 0], ["Ag", "1b", 0.5, 0.5, 0], ["Ag", "2g", 0, 0.5, 0.6373], ["Zn", "1c", 0.5, 0.5, 0.5], ["Zn", "1d", 0, 0, 0.5], ["Zn", "2g", 0, 0.5, 0.8519]], "relaxed_in": "r²SCAN", "before_relaxation": {"source": "a calculated one from the Alexandria database", "space_group": "P-4m2", "cell": {"a": 4.105, "c": 12.49}, "sites": [["Ca", "2g", 0, 0.5, 0.2568], ["Mg", "1a", 0, 0, 0], ["Ag", "1b", 0.5, 0.5, 0], ["Ag", "2g", 0, 0.5, 0.6409], ["Zn", "1c", 0.5, 0.5, 0.5], ["Zn", "1d", 0, 0, 0.5], ["Zn", "2g", 0, 0.5, 0.8496]]}}, "values": {"formation_energy_eV_per_atom": -0.195, "energy_above_hull_meV_per_atom": 70, "cohesive_energy_eV_per_atom": 2.23, "band_gap_eV": 0.0, "states_at_fermi_level_per_eV_per_atom": 0.5, "unenhanced_sommerfeld_coefficient_mJ_per_K2_per_mol_of_atoms": 1.17, "density_g_per_cm3": 5.6, "volume_Å3_per_atom": 20.43, "magnetic_order": "none", "dimensions_of_bonding": 3, "is_polar": false, "nearest_neighbours_Å": {"Ag–Zn": 2.57, "Mg–Zn": 2.72, "Ca–Ag": 3.19}, "neighbours": {"Ca": "6 Ag (4 at 3.19 and 2 at 3.69 Å), 8 Zn (4 at 3.19 and 4 at 3.58 Å) and 2 Mg at 3.69 Å", "Mg": "4 Zn at 2.72 Å, 4 Ag at 2.92 Å and 4 Ca at 3.69 Å", "Ag1": "4 Zn at 2.72 Å, 4 Mg at 2.92 Å and 4 Ca at 3.69 Å", "Ag2": "5 Zn (1 at 2.57 and 4 at 2.64 Å) and 4 Ca at 3.19 Å", "Zn1 and Zn2": "4 Ag at 2.64 Å, 4 Zn at 2.92 Å and 4 Ca at 3.58 Å [distorted cuboctahedron]", "Zn3": "3 Ag (1 at 2.57 and 2 at 2.72 Å), 2 Mg at 2.72 Å and 4 Ca at 3.19 Å"}, "lowest_mixture_of_other_formulas": [{"formula": "CaZn5", "space_group": "P6/mmm", "share_of_atoms": 0.4, "formation_energy_eV_per_atom": -0.263, "structure_is_from": "the Materials Project"}, {"formula": "Ca2Ag3Zn", "space_group": "Cm", "share_of_atoms": 0.4, "formation_energy_eV_per_atom": -0.294, "structure_is_from": "OQMD"}, {"formula": "MgAg", "space_group": "Pm-3m", "share_of_atoms": 0.2, "formation_energy_eV_per_atom": -0.211, "structure_is_from": "the Materials Project"}], "energy_above_that_mixture_meV_per_atom": 70}, "notes_on_the_results": {"notes": ["The formation energy is relative to fcc Ca, hcp Mg, fcc Ag and hcp Zn.", "No lower state came from starting with parallel spins."]}, "run_times": {"relaxation_and_ground_state": ["The learned potential PET-MAD, first guess at the structure, which DFT may not use (10 atoms): 13 s on 4 vCPUs (AMD EPYC).", "r²SCAN single point, 5 runs (10 atoms): from 11 s (144 k-points, light settings) to 23 s (432 k-points) on 4 vCPUs (AMD EPYC), summing to 90 s.", "r²SCAN relaxation, 2 runs (10 atoms, 5 steps): 12 s (243 k-points) and 21 s (432 k-points) on 16 vCPUs (AMD EPYC).", "r²SCAN single point with band energies (10 atoms, 256 k-points, bands at 121 k-points): 18 s on 16 vCPUs (AMD EPYC).", "Together these used 20 vCPU-minutes."]}}